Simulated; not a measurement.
{"formula": "C6H2K2N2O4", "space_group": "Pnma", "property": "refractive index and optical absorption", "method": {"name": "r²SCAN+rVV10 by independent particles, moved to HSE06's gap, without excitons, local fields, phonons or spin–orbit coupling", "program": "dft", "known_error": "In our tests on 54 crystals with direct gaps over 1.2 eV, it missed the refractive index measured below the gap by 3% on average, while Abbe numbers were about a quarter too high, and absorption near the edge was often only half the measured."}, "notes": ["Local fields, which are strong in a molecule or a molecular ion, would lower the index most along its bonds, and can halve the birefringence, though they hardly changed a carbonate's.", "The onsets share the error of HSE06's gap. In our tests on 150 semiconductors to which it gave 1 to 4 eV, HSE06 missed the measured gap by 0.3 eV on average, and was up to about 1 eV too narrow in ionic ones.", "The remaining notes are on the crystal's structure and ground state.", "The gap in r²SCAN+rVV10 is typically 20 to 30% too narrow, by our tests."], "values": {"refractive_index_at_long_wavelengths": 1.71, "electronic_permittivity": 2.92, "refractive_index_at_589_nm": 1.74, "refractive_index_at_589_nm_by_polarisation": {"along a": 1.51, "along b": 1.84, "along c": 1.85}, "birefringence_at_long_wavelengths": 0.311, "birefringence_at_589_nm": 0.337, "abbe_number": 30, "onset_of_direct_absorption_at_1_per_μm_eV": 4.03, "onset_above_band_gap_eV": 0.2, "onset_of_direct_absorption_at_10_per_μm_eV": 5.26, "direct_absorption_at_589_nm_per_μm": 0, "efficiency_of_an_ideal_solar_cell_0.5_μm_thick_by_direct_absorption_percent": 0.0}, "structure": {"cell": {"a": 6.587, "b": 18.138, "c": 6.279}, "sites": [["K", "8d", 0.0065, 0.0599, 0.2485], ["C", "4c", 0.2188, 0.25, 0.7754], ["C", "4c", 0.3076, 0.25, 0.1869], ["C", "8d", 0.2439, 0.1104, 0.77], ["C", "8d", 0.2531, 0.6845, 0.3855], ["O", "8d", 0.2441, 0.0534, 0.8847], ["O", "8d", 0.2458, 0.1133, 0.5711], ["N", "8d", 0.2103, 0.6844, 0.5939], ["H", "4c", 0.1819, 0.25, 0.6081], ["H", "4c", 0.3439, 0.25, 0.3556]], "relaxed_in": "r²SCAN+rVV10", "starting_structure": "a measured one from the Crystallography Open Database"}, "ground_state": {"method": "r²SCAN+rVV10", "program": "dft", "energy_above_hull_meV_per_atom": 158, "magnetic_order": "none"}, "notes_on_the_results": {"notes": ["Every transition is moved up by 1.21 eV, which makes the least direct gap 3.83 eV, as in HSE06. That is also its band gap.", "The transition across r²SCAN+rVV10's least direct gap, at Γ, is forbidden or nearly so: its Kane energy 2|p|²/m is under 0.01 eV. The first transition at that point whose mean Kane energy is 1 eV or more lies 1.77 eV higher.", "Some polarisation reaches 1 per μm at 4.00 eV, and at 4.17 eV all of them do, a spread of 0.17 eV. By axis, it is first reached at 4.17 eV along a, 4.00 eV along b and 4.13 eV along c.", "Up to 11 eV, the mean ε₂, smoothed by 0.1 eV, has 6 peaks, of which the lowest in energy and the most prominent are 3.6 at 5.9 eV, 2.5 at 7.4 eV, 1.9 at 7.9 eV and 2.0 at 9.5 eV."]}, "run_times": {"this_property": ["HSE06 single point with band energies (64 atoms, 12 k-points, bands at 6 k-points): 30 s on 32 vCPUs (AMD EPYC).", "r²SCAN+rVV10 single point with independent-particle optics (64 atoms, 36 k-points, 18-point k-mesh for the optics, 326 bands, k·p interpolation between the k-points): 61 s on 16 vCPUs (AMD EPYC).", "r²SCAN+rVV10 single point with independent-particle optics (64 atoms, 36 k-points, 1 k-point for the optics, 94 empty bands): 41 s on 16 vCPUs (AMD EPYC).", "Together these used 43 vCPU-minutes."]}}